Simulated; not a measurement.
{"formula": "Hf6FeZn5", "space_group": "Immm", "property": "plasma frequency and Fermi velocity", "method": {"name": "r²SCAN", "program": "The DFT code and BoltzTraP2 26.3.1", "known_error": "In our tests on 28 metals, its plasma frequencies missed the measured ones by 13% in the median and were mostly too high, most of all in the magnets Fe and FeSn, at 1.7 and 2.6 times the measured."}, "notes": ["BoltzTraP2 interpolated the bands from 1178 irreducible k-points. The sums over the Fermi surface are at 300 K, without spin–orbit coupling. The plasma frequency is Drude's, unscreened. All electrons are taken to have one mean free path λ, which isn't calculated. Correlations that make electrons heavier are left out.", "These are the figures of the magnetic order that is given, and can change much with that order.", "The remaining notes are on the crystal's structure and ground state.", "r²SCAN puts the magnetic metals Cr, Fe and Co too low in energy beside many of their compounds, so one that has been made can seem unstable, most of all where that element is among its competing phases.", "r²SCAN can give a metal moments that are too large, or that the real one lacks, and can choose the wrong order."], "structure": {"cell": {"a": 4.623, "b": 6.522, "c": 13.861}, "sites": [["Hf", "4g", 0, 0.2426, 0], ["Hf", "8l", 0, 0.2543, 0.3369], ["Fe", "2b", 0, 0.5, 0.5], ["Zn", "2c", 0.5, 0.5, 0], ["Zn", "4i", 0, 0, 0.171], ["Zn", "4j", 0.5, 0, 0.3328]], "relaxed_in": "r²SCAN", "starting_structure": "a guess, made by putting other elements into a known structure and scaling its cell"}, "values": {"plasma_frequency_eV": 2.16, "rms_fermi_velocity_1e5_m_per_s": 2.48, "resistivity_times_mean_free_path_1e-16_ohm_m2": 28.7, "lowest_plasma_frequency_eV": 1.91, "highest_plasma_frequency_eV": 2.35, "resistivity_times_mean_free_path_along_best_axis_1e-16_ohm_m2": 23.9, "resistivity_times_mean_free_path_along_worst_axis_1e-16_ohm_m2": 35.6, "spin_polarisation_of_current_percent": 25}, "ground_state": {"method": "r²SCAN", "program": "dft", "energy_above_hull_meV_per_atom": 31, "magnetic_order": "ferrimagnetic"}, "notes_on_the_results": {"notes": ["The plasma frequency is 2.35 eV along a, 2.19 along b and 1.91 along c, with a root mean square of 2.16.", "The resistivity times λ is 23.9 × 10⁻¹⁶ Ω m² along a, 29.1 along b and 35.6 along c, with a harmonic mean of 28.7.", "The mean plasma frequency is 1.70 eV for the majority spin and 1.32 eV for the minority spin, which add in squares. In these sums the two spins have 0.41 and 0.09 states per eV and atom, with root-mean-square velocities of 2.16 and 3.58 × 10⁵ m/s. With one relaxation time, the current's spin polarisation is 25%, in favour of the majority spin."]}, "run_times": {"this_property": ["r²SCAN single point with band energies, 8 runs (12 atoms, 576 k-points, spin-polarised): from 46 s (bands at 589 k-points) to 2.6 min (bands at 438 k-points) on 16 vCPUs, summing to 11 min.", "BoltzTraP2, band interpolation and Boltzmann transport, 4 runs (12 atoms, 13 bands): from 4 s (66 irreducible k-points) to 10 s (1,178 irreducible k-points) on 4 vCPUs (AMD EPYC), summing to 24 s.", "Together these used 3.1 vCPU-hours."]}}